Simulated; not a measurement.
{"formula": "PtCu2Au", "space_group": "Pmmm", "property": "electric field gradients and quadrupole couplings", "method": {"name": "r²SCAN", "program": "dft", "known_error": "These runs use's own PAW data, which differ from the ground state's."}, "notes": ["The gradients are for atoms at rest. Vzz is the tensor's principal value of largest size. A coupling is the size of eQVzz/h, for the isotope's tabulated quadrupole moment Q (Stone, IAEA, INDC(NDS)-0833, 2021).", "Spin–orbit coupling is left out, which can move the gradients at and beside Pt and Au. In our tests it moved some heavy elements' by next to nothing, and Bi's in Bi₂Se₃ by over half.", "We haven't compared a gradient at Pt with measurement, so the known error doesn't cover it."], "caution": "Some of these results are doubtful; see the notes after them.", "values": {"sites": {"Pt": {"Vzz_1e21_V_per_m2": 7.38, "asymmetry": 0.99}, "Cu": {"Vzz_1e21_V_per_m2": -0.85, "asymmetry": 0.63, "isotope": "63Cu", "quadrupole_coupling_size_MHz": 4.54, "highest_NQR_line_MHz": 2.41}, "Au": {"Vzz_1e21_V_per_m2": 13.0, "asymmetry": 0.9, "Vzz_axis": "along b", "isotope": "197Au", "quadrupole_coupling_size_MHz": 171, "highest_NQR_line_MHz": 96.6}}}, "structure": {"cell": {"a": 2.827, "b": 3.509, "c": 5.629}, "sites": [["Pt", "1a", 0, 0, 0], ["Cu", "2t", 0.5, 0.5, 0.2393], ["Au", "1c", 0, 0, 0.5]], "relaxed_in": "r²SCAN", "starting_structure": "a calculated one from the Alexandria database"}, "ground_state": {"method": "r²SCAN", "program": "dft", "energy_above_hull_meV_per_atom": 0, "magnetic_order": "none"}, "notes_on_the_results": {"notes": ["By Löwdin's projections in the DFT code, Au's d orbitals hold 9.74 electrons, and dxy + dx²−y² − (dxz + dyz)/2 − dz² is −0.02, with z along the axis of Vzz. These counts move charge from anions to cations, so they compare only between sites with like neighbours, and to about 0.03 electron. A positive imbalance makes Vzz more positive, but uneven p orbitals, which aren't counted, often outweigh it.", "The gradient at Pt is what is left of large parts that cancel.", "The gradient at Au is less sure than the known error says. Those of linear gold(I) were 11 to 38% too small, and those of square-planar gold(III) up to 1.9 mm/s off, most of all where the measured one is near zero.", "At Pt and Cu, a coarser mesh of k-points may change the gradient by up to a quarter, or by 0.04 × 10²¹ V/m² where it is small.", "Where the asymmetry is near 1, Vzz's sign and axis say little."]}, "run_times": {"this_property": ["r²SCAN single point with electric field gradients (4 atoms, 17,248 k-points): 38 s on 16 vCPUs (Intel Xeon).", "r²SCAN single point with electric field gradients on a coarser k-mesh as a check (4 atoms, 7,106 k-points): 42 s on 4 vCPUs (Intel Xeon).", "r²SCAN single point (4 atoms, 3,780 k-points): 54 s on 4 vCPUs (Intel Xeon).", "Together these used 17 vCPU-minutes."]}}